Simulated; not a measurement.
{"fragment": "cyclo[CCHCHCHCH]", "formula": "C5H4", "face": "Pt(111)", "about": "Part of a network of reactions for the thermal atomic layer deposition of Pt on itself. The slab was cut from the crystal at rev-vdW-DF2's lattice (a = 3.954 Å), and is 6.8 Å thick, with its lowest 50% of atoms held. In rev-vdW-DF2's tests of this slab with Cl, CO and an adatom, a finer k-mesh than the energies' moved an energy of adsorption by up to 0.02 eV (1.5%), a wider cell (where the site was the same) by 0.03 eV (1.7%), and more held layers by 0.04 eV (2.7%), where the percentages are of those energies' mean size.", "method": "Plane-wave PAW DFT. rev-vdW-DF2 made the structures and vibrations, from starts that learned potentials proposed, and r²SCAN+rVV10, optB88-vdW and RPBE are single points on those structures. optB88-vdW is close kin to rev-vdW-DF2, so their agreement shows little, and RPBE has no dispersion, so it binds large fragments too weakly. A star marks what is adsorbed. Each fragment is alone in its cell on a clean face, where a film that grows is crowded and rough. Energies are electronic, with no zero-point energy unless they say so. The slab is Pt76, with its lowest 38 atoms held, in a cell of 1.29 nm² by 22.5 Å, with a dipole correction. Its k-mesh is 2×2 shifted for structures and 3×3 shifted for energies, which are extrapolated from a Gaussian smearing of 0.2 eV. Each energy had a search for lower electronic states. rev-vdW-DF2's also tested for a magnet, and the other methods have spin only where it found one. Free molecules and solids were relaxed in rev-vdW-DF2 too, in cells and meshes of their own, and each method has one cutoff for them and the slab. Atoms count as bonded within 1.22 times the sum of their covalent radii plus 0.1 Å, and hollows of different stacking aren't told apart. Wavenumbers are with the slab held still, so by the reduced mass the stretch of a bond to one of its atoms is too low, by up to about half where that atom is much the lighter.", "search": "The learned potential PET-MAD relaxed 112 starts, which were made by docking it at random sites. It then tried 96 changes to the lowest. Another learned potential relaxed 144 more starts. DFT relaxed 3 of the proposed structures.", "known_errors": ["Against 9 binding energies of H, O and small molecules on Ru, Rh and Ir, derived from measurements, the mean absolute error was 0.33 eV (29% of the mean size) in rev-vdW-DF2, 0.49 (43%) in r²SCAN+rVV10, 0.33 (29%) in optB88-vdW and 0.29 (25%) in RPBE. In rev-vdW-DF2, all of them were too strong. RPBE's error is mostly that of NH₃ and two alkanes, which it binds too weakly or not at all. In rev-vdW-DF2, 7 differences between them of over 0.2 eV (0.61 on average) were 25% off, and 100% had the right sign. So rev-vdW-DF2 missed our pass mark (0.2 eV and 25%, with differences under 50% off and 85% right in sign). Trends between faces are barely tested. No measured case had a halogen, a precursor or a large ligand, or was on Mo or a compound.", "A random 75 early fragments were searched again, about three times as hard and from another seed. In rev-vdW-DF2 that found a state over 0.1 eV lower (3% of a mean formation energy) in 6 of them, by at most 0.8 eV. The larger ones among them had had about 50 to 65 starts on PET-MAD, where later ones have 112."], "first_starts_that_became_something_else_on_PET-MAD": {"cyclo[CCHCCHCH]* + H*": 3}, "formation_energy_eV": {"reaction": "5 CH4(g) → cyclo[CCHCHCHCH]* + 8 H2(g)", "rev-vdW-DF2": 5.16, "r²SCAN+rVV10": 5.53, "optB88-vdW": 5.31, "RPBE": 7.11, "range": "1.95 eV, 34% of their mean size (0.37 eV without RPBE)", "signs": "agree"}, "in_rev-vdW-DF2": {"bonded": "C to 2 Pt; C to 1 Pt (×4)", "bonds_to_the_slab_Å": {"C1–Pt(s)": [1.99, 2.42], "C2–Pt(s)": [2.15], "C4–Pt(s)": [2.3], "C6–Pt(s)": [2.18], "C8–Pt(s)": [2.06]}, "own_bonds_Å": {"C1–C2": 1.46, "C2–H3": 1.09, "C2–C4": 1.44, "C4–H5": 1.09, "C4–C6": 1.48, "C6–H7": 1.1, "C1–C8": 1.5, "C6–C8": 1.52, "C8–H9": 1.1}, "bader_charge_e": 0.02, "bader_charges_e": {"C1": -0.11, "C2": -0.07, "H3": 0.1, "C4": -0.05, "H5": 0.09, "C6": -0.04, "H7": 0.07, "C8": -0.06, "H9": 0.08}, "work_function_eV": {"clean": 5.95, "with_it": 5.07}, "d_band_centre_of_the_bonded_atoms_when_clean_eV": -2.18, "largest_move_of_a_slab_atom_Å": 0.26, "wavenumbers_cm-1": "153 181 234 291 407 416 558 637 742 767 822 844 878 892 912 938 996 1035 1109 1166 1231 1294 1319 3010 3025 3092 3108", "poses_and_their_eV_above_it_on_the_structures_mesh": [["C to 2 Pt; C to 1 Pt (×4)", 0.0], ["C to 3 Pt; C to 1 Pt (×2)", 0.01], ["C to 2 Pt; C to 1 Pt (×4)", 0.09]], "structure_Å": "C1 0.00 0.00 1.66; C2 -0.99 0.96 2.14; H3 -2.01 0.73 2.45; C4 -0.33 2.23 2.26; H5 -0.81 3.13 2.63; C6 1.12 2.09 2.09; H7 1.78 2.63 2.78; C8 1.35 0.61 1.87; H9 2.05 0.09 2.53; Pt(s) -0.37 -1.34 0.24; Pt(s) -0.88 1.63 0.11; Pt(s) 1.54 3.10 0.20; Pt(s) 2.00 0.37 -0.07"}, "run_times": ["a search for a fragment's poses with the learned potential PET-MAD (85 atoms): 587 s on 16 vCPUs (AMD EPYC).", "relaxations with a learned potential, and not DFT (85 atoms): 21 s on one shared H100.", "rev-vdW-DF2 relaxation of a slab, 4 runs (76 to 85 atoms): 85 to 230 s each on 16 vCPUs (AMD EPYC, Intel Xeon).", "rev-vdW-DF2 single point on a slab, with a search for lower electronic states, 4 runs (76 to 85 atoms): 46 to 828 s each on 16 vCPUs (AMD EPYC, Intel Xeon).", "r²SCAN+rVV10 single point on a slab, with a search for lower electronic states, 2 runs (76 to 85 atoms): 208 to 407 s each on 16 vCPUs (AMD EPYC, Intel Xeon).", "optB88-vdW single point on a slab, with a search for lower electronic states, 2 runs (76 to 85 atoms): 71 to 74 s each on 16 vCPUs (AMD EPYC).", "RPBE single point on a slab, with a search for lower electronic states, 2 runs (76 to 85 atoms): 78 to 166 s each on 16 vCPUs (AMD EPYC, Intel Xeon).", "rev-vdW-DF2 force constants of an adsorbate by finite differences in the DFT code, 2 runs (85 atoms): 711 to 889 s each on 16 vCPUs (AMD EPYC, Intel Xeon)."]}